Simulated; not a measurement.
{"formula": "MgInAlF6", "space_group": "P312", "property": "quasiparticle band gap", "method": {"name": "G₀W₀ from r²SCAN, without phonons or spin–orbit coupling, but for the values that name the coupling", "program": "dft", "known_error": "In our tests on 11 crystals to which it gave over 7 eV, G₀W₀ from r²SCAN missed the measured band gap by 0.45 eV on average and by up to 0.9, and was too wide in all five oxides and too narrow in three of four fluorides."}, "notes": ["For the gap with spin–orbit coupling, each band edge is moved as the coupling moves it in r²SCAN.", "Excitons absorb light below this gap: in our calculations on halides by 0.1 eV in a network with a narrow gap, as in PbI₂, and by 0.5 to 2.3 eV where the gap is wide or the complexes are separate, as in NaCl, LiF and Cs₂TiBr₆.", "The DFT code gives the quasiparticle levels, and our own scripts extrapolate them in plane waves and k-points and interpolate them onto a denser mesh of k-points.", "Coordinates of k are in the reciprocal axes of the conventional cell."], "values": {"band_gap_eV": 7.34, "gap_type": "indirect", "valence_top_at": "near k = (0.33, 0.33, 0.17)", "conduction_bottom_at": "M", "least_direct_gap_eV": 7.53, "least_direct_gap_at": "M", "numerical_error_eV": 0.11, "quasiparticle_weight_at_valence_top": 0.84, "quasiparticle_weight_at_conduction_bottom": 0.86, "gap_between_the_same_states_in_r²SCAN_eV": 4.22, "gap_between_the_same_states_with_bare_exchange_eV": 10.6, "band_gap_with_spin_orbit_eV": 7.32, "least_direct_gap_with_spin_orbit_eV": 7.51}, "structure": {"cell": {"a": 5.108, "c": 6.015}, "sites": [["Mg", "1a", 0, 0, 0], ["In", "1d", "1/3", "2/3", 0.5], ["Al", "1e", "2/3", "1/3", 0], ["F", "6l", 0.3584, 0.0568, 0.8297]], "relaxed_in": "r²SCAN", "starting_structure": "a calculated one from the Alexandria database"}, "ground_state": {"method": "r²SCAN", "program": "dft", "energy_above_hull_meV_per_atom": 49, "band_gap_eV": 4.22, "magnetic_order": "none"}, "notes_on_the_results": {"notes": ["On 48 k-points, with the screening and the empty bands cut off at 100 eV, G₀W₀'s gap is an unconverged 7.06 eV. Extrapolating the mesh, from 24 and 48 points, changes that by 0.00 eV. Extrapolating the basis, by runs with harder PAW files and cutoffs of up to 260 eV on a coarser mesh, and by a remainder that is fitted to higher cutoffs in small cells, changes it by +0.29 eV. An edge lies between the mesh's points, where the correction is interpolated. The numerical error is about ±0.11 eV, mostly from carrying the basis's effect from the coarser mesh to the edge states."]}, "run_times": {"this_property": ["G₀W₀@r²SCAN quasiparticle energies with their ground state, 6 runs (9 atoms): from 7 s (3 k-points, 343 bands, 100 eV screening cutoff) to 49 s (3 k-points, 1,336 bands, 260 eV screening cutoff) on 4 vCPUs (Intel Xeon), summing to 2.4 min.", "r²SCAN single point with band energies, 2 runs (9 atoms, 81 k-points): 5 s (bands at 2 k-points) and 9 s (bands at 9 k-points) on 4 vCPUs (Intel Xeon).", "r²SCAN+SOC single point with band energies (9 atoms, 81 k-points, with a search for the band edges over many further k-points): 12 s on 16 vCPUs (Intel Xeon).", "Together these used 14 vCPU-minutes."]}}